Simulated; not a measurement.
{"material": "amorphous Si₅₈B₂₃P₁₉ oxide", "nominal_atomic_percent": {"B": 7.72, "O": 66.44, "P": 6.38, "Si": 19.46}, "how_its_cells_were_made": "The learned potential PET-MAD-S 1.6 cooled 6 melts of about 99 atoms (starting temperature 4300 to 4500 K) at 120 K/ps, with its pressure corrected to DFT's, to 45% of their starting temperature, and then to 300 K in a few ps. VASP, in r²SCAN+rVV10 without spin, then relaxed each glass's atoms and volume at 0 K. Springs kept the hot anions from pairing. So fast a quench leaves more disorder than a real glass has, and the composition may really crystallise or unmix.", "cell": "Number 2 of 6. One cell's values scatter about the glass's.", "atoms_in_the_cell": {"B": 7, "O": 66, "P": 7, "Si": 19}, "structure": {"method": "A learned potential's quench, last relaxed in r²SCAN+rVV10 by our DFT code.", "cubic_cell_side_angstrom": 11.12, "positions_angstrom": {"B": [[11.05, 3.58, 2.91], [2.84, 2.99, 10.57], [3.68, 10.44, 2.79], [7.61, 11.0, 9.5], [3.01, 8.67, 0.94], [0.65, 10.14, 4.61], [1.17, 4.99, 10.41]], "O": [[2.24, 4.26, 10.26], [8.58, 1.58, 0.6], [3.4, 9.73, 1.69], [8.3, 8.73, 1.46], [10.56, 3.75, 8.23], [9.37, 5.8, 9.32], [0.2, 2.34, 2.41], [1.42, 11.07, 9.93], [5.89, 8.9, 8.07], [4.03, 0.61, 2.68], [4.02, 7.34, 8.43], [9.45, 0.09, 2.45], [4.87, 10.93, 6.86], [1.23, 3.82, 6.45], [9.19, 6.58, 2.6], [8.62, 5.54, 4.93], [7.73, 9.9, 10.31], [6.39, 0.19, 8.96], [8.08, 4.47, 7.43], [6.91, 10.83, 1.51], [8.74, 0.46, 6.15], [2.97, 7.38, 3.85], [3.4, 8.41, 6.12], [10.95, 10.42, 5.65], [8.67, 0.69, 9.27], [8.65, 3.28, 9.79], [6.29, 6.85, 9.35], [4.73, 1.38, 5.04], [3.26, 2.38, 9.34], [10.41, 1.33, 4.38], [0.85, 10.78, 3.45], [0.48, 0.28, 1.12], [0.95, 6.23, 9.74], [5.14, 5.61, 0.16], [4.91, 2.25, 7.33], [1.94, 6.43, 7.0], [5.91, 6.66, 6.84], [7.2, 3.34, 5.12], [6.51, 3.47, 0.5], [2.84, 2.75, 3.6], [4.0, 3.32, 0.34], [3.93, 10.34, 9.26], [3.55, 4.45, 7.57], [5.33, 3.96, 9.41], [1.99, 2.02, 0.18], [3.3, 5.28, 2.58], [7.55, 1.82, 3.01], [2.71, 1.13, 6.55], [5.24, 7.0, 2.76], [1.38, 8.95, 4.82], [9.78, 4.03, 2.97], [11.11, 4.74, 0.01], [0.92, 4.45, 3.33], [5.31, 3.02, 3.18], [5.93, 8.38, 0.35], [7.35, 4.6, 2.86], [10.13, 7.3, 0.24], [3.65, 9.83, 4.09], [7.66, 6.41, 0.43], [10.99, 1.49, 6.79], [2.48, 8.83, 10.84], [2.96, 4.97, 5.05], [10.84, 1.72, 10.29], [1.94, 8.91, 8.3], [9.8, 3.5, 5.77], [3.09, 7.36, 1.38]], "P": [[4.17, 1.16, 6.47], [0.91, 1.01, 10.99], [5.31, 4.01, 11.01], [2.88, 8.66, 4.71], [5.58, 7.36, 8.06], [3.83, 6.73, 2.61], [10.11, 0.67, 5.74]], "Si": [[2.48, 4.32, 3.66], [2.73, 7.72, 7.53], [2.43, 9.83, 9.57], [9.11, 4.34, 8.68], [2.4, 4.91, 6.56], [8.76, 5.23, 3.34], [10.56, 6.11, 10.37], [6.88, 3.19, 3.51], [7.15, 9.48, 0.64], [8.82, 7.24, 1.2], [9.18, 1.84, 10.28], [10.91, 0.8, 2.78], [10.96, 3.12, 6.81], [8.35, 4.22, 5.85], [4.23, 3.27, 8.42], [4.23, 1.94, 3.59], [5.25, 10.37, 8.34], [8.1, 0.79, 1.92], [6.21, 6.81, 10.99]]}}, "density": {"method": "The volume that VASP's r²SCAN+rVV10 gave after the learned potential's quench.", "known_error": "It was 4% from the measured density (root mean square) in 45 oxide glasses and dense films.", "g_per_cm3": 2.27}, "thermal_conductivity": {"method": "Calculated by the harmonic theory of Allen and Feldman, in r²SCAN+rVV10 without spin, by our plane-wave PAW DFT code. That relaxed the cell's atoms again at its volume, to 0.003 eV/Å, and found its force constants by perturbation theory, at 500 eV and Γ. They were interpolated to 4×4×4 wavevectors, with the long-ranged forces of the Born charges. A mode's diffusivity sums its couplings to the others by the heat flux, and we gave that sum's delta function a Gaussian's standard deviation of 1.7 meV, which is four spacings of the lower half of the modes. The modes have Bose–Einstein statistics, and the structure is frozen at every temperature. Anharmonicity, the long free paths of sound waves, any electrons' heat and a film's interfaces are left out.", "known_error": "It usually reads low, and it failed its check on films. For about 55 bulk oxide glasses at room temperature, it gave a median 0.8 of the measured value, and 0.65 to 1.1 for eight in ten. About a quarter of those were measured as diffusivities, which we multiplied by our own heat capacities. For 19 oxide and nitride films the median was 0.8 too, but that range was 0.5 to 1.6, and it predicted the changes between one laboratory's films no better than assuming none. In–Zn and In–Ga–Zn oxides read 0.45 to 0.75, and no oxide of Hf or Zr could be checked. Other temperatures are nearly unchecked, and the cold values can be much lower still, as Si₃N₄'s was at 100 K.", "at_300_k_w_per_m_k": 0.693, "along_x_y_and_z_at_300_k_w_per_m_k": [0.608, 0.738, 0.733], "by_temperature_w_per_m_k": {"100 K": 0.344, "150 K": 0.474, "200 K": 0.568, "250 K": 0.638, "300 K": 0.693, "400 K": 0.771, "500 K": 0.822, "600 K": 0.856}}, "dielectric_response": {"method": "Perturbation theory in r²SCAN+rVV10 by our DFT code, on a shifted 2×2×2 mesh, with the ions' part from the harmonic modes at Γ. One soft mode can dominate that part in a cell.", "known_error": "These weren't themselves checked against measurements. In 356 oxide cells both constants were a median 2% above those of a method in VASP, whose static constant erred by about 25% against measured oxides. That one was 1.6 to 1.8 times too high for five of nine films with much La or Zr, and only 0.4 to 0.6 of the four highest measured constants, those of Nb₂O₅, SrTa₂O₆, LaLuO₃ and a bismuth borate.", "electronic_dielectric_constant": 2.21, "static_dielectric_constant": 4.07, "mean_born_charges_e": {"B": 2.3, "O": -1.54, "P": 3.45, "Si": 3.24}}, "run_times": ["r²SCAN+rVV10 relaxation, perturbation theory with a field and Allen–Feldman sums in our DFT code (99 atoms): 426 s on 16 vCPUs (AMD EPYC)."]}